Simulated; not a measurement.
{"formula": "Bi4Ti3O12", "space_group": "Aea2", "property": "large polarons", "method": {"name": "r²SCAN, by Fröhlich's model and Feynman's solution of it, from the band masses, the Born charges and the vibrations at Γ", "program": "dft", "known_error": "In our tests on six simple semiconductors and halides, the electrons' coupling lay within 20% of the value that follows from measurements in five (listed by Devreese, arXiv:cond-mat/0004497) and was half of it in CuCl (whose measured phonon we took from memory), and holes, edges of d or f bands and compounds of Pb, Bi or Po weren't tested."}, "notes": ["Spin–orbit coupling is left out. Where an edge is made of the levels of Bi, other than s levels, it can change that carrier's mass severalfold, and the other values change with the mass.", "Masses are in electron masses, at the polar phonons' energy from each band edge, and α is the Fröhlich coupling. The model leaves out short-range forces, which can trap a carrier whatever its α.", "Here k is in the reciprocal vectors of the cell that is given.", "The remaining notes are on the crystal's structure and ground state.", "With spin–orbit coupling a gap in r²SCAN is usually too narrow, so it needn't be nearer the real one than the gap without."], "caution": "Some of these results are doubtful; see the notes after them.", "structure": {"cell": {"a": 5.425, "b": 33.003, "c": 5.478}, "sites": [["Bi", "8b", 0.0006, 0.0662, 0], ["Bi", "8b", 0.023, 0.2114, 0.0219], ["Ti", "4a", 0, 0, 0.4551], ["Ti", "8b", 0.002, 0.3723, 0.9498], ["O", "8b", 0.0578, 0.1801, 0.4408], ["O", "8b", 0.0701, 0.4416, 0.9042], ["O", "8b", 0.2059, 0.3766, 0.6389], ["O", "8b", 0.2272, 0.11, 0.7009], ["O", "8b", 0.2387, 0.2501, 0.7443], ["O", "8b", 0.2454, 0.0092, 0.1687]], "relaxed_in": "r²SCAN", "starting_structure": "a calculated one from the Materials Project"}, "values": {"electron_frohlich_coupling": null, "electron_polaron_binding_meV": null, "electron_polaron_mass_m_e": null, "hole_frohlich_coupling": null, "hole_polaron_binding_meV": null, "hole_polaron_mass_m_e": null, "mean_longitudinal_polar_phonon_meV": null}, "ground_state": {"method": "r²SCAN", "program": "dft", "energy_above_hull_meV_per_atom": 0, "magnetic_order": "none"}, "notes_on_the_results": {"notes": ["A vibration at Γ is imaginary, at 54i cm⁻¹, so the crystal would distort. That vibration's kinetic energy is 96% O.", "ε∞ is 6.23. What follows is for the undistorted crystal, and leaves out any vibration that stays imaginary with the long wave's own field. By the others, 1/ε∞ − 1/ε₀, as a mean over directions, is 0.147. The longitudinal polar modes that screen most lie between 21 and 100 meV. One mean stands for them only roughly. Of all this, only ε∞ counts as a value.", "Electrons, at Γ: the conductivity mass is 1.7, and α uses ⟨√m⟩² = 2.3, over 2 bands. Summed over the polar modes, α is 3.64, and with a mean phonon of 59 meV the length √(ħ/2mω) is 5.3 Å. The polaron is bound by 225 meV, and its mass is 8.0. With the band's anisotropy, the coupling is taken to add to the polaron's mass as α = 5.28 would in a round band. The bands' mixing, which is left out, would make the polaron heavier. By direction and band, the masses run from about 0.95 to 44 or more, so one mass stands for them only roughly. So heavy a carrier, with so short a length, may really be a small polaron, which this model doesn't describe. None of these numbers for the electrons counts as a value, since the crystal would distort.", "Holes, at a point near k = (0.29, 0.48, 0.01): the conductivity mass is 3.0, and α uses ⟨√m⟩² = 5.2. Summed over the polar modes, α is 5.44, and with a mean phonon of 59 meV the length √(ħ/2mω) is 3.5 Å. The polaron is bound by 347 meV, and its mass is 150. With the band's anisotropy, the coupling is taken to add to the polaron's mass as α = 8.68 would in a round band. By direction and band, the masses run from about 1.1 to 35 or more, so one mass stands for them only roughly. The polaron's mass is unsure, since at so strong a coupling it rises steeply with any error in α, and the carrier may trap itself. None of these numbers for the holes counts as a value, since the crystal would distort, and since in r²SCAN another valley at a point near k = (0.45, 0, 0.51), or a flat stretch of the band, lies within 0.05 eV of their edge, and the model leaves that out.", "The remaining notes are on the crystal's structure and ground state.", "The ground state's band edges weren't searched for again with spin–orbit coupling, so its gap with that may be too wide.", "Without spin–orbit coupling, a wide gap in r²SCAN of an oxide of Bi is typically within about 10% of the measured edge of absorption."]}, "run_times": {"this_property": ["r²SCAN DFPT Γ-point phonons, permittivity and Born charges with their ground state (38 atoms, 30 k-points, further k-points of its own for the field's response): 5.8 min on 16 vCPUs (AMD EPYC).", "r²SCAN single point with band energies, 5 runs (38 atoms, 36 k-points): from 22 s (bands at 6 k-points) to 3.1 min (bands at 393 k-points) on 16 vCPUs (AMD EPYC), summing to 5.5 min.", "r²SCAN single point with band energies (38 atoms, 36 k-points, bands at 1 k-point): 42 s on 4 vCPUs (AMD EPYC).", "Together these used 3.1 vCPU-hours."]}}